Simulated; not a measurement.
{"material": "amorphous Ti₀.₆Si₀.₄O₂ on 4H-SiC", "family": "amorphous insulators on GaN and silicon carbide", "design": {"channel": "4H-SiC", "host": "Ti", "guest": "Si", "share": 0.4, "nitrogen": 0}, "what": "one periodic stack of amorphous Ti₀.₆Si₀.₄O₂ and 4H-SiC(0001), with two interfaces", "formula": "Ti21C120H24O82Si134", "method": "Quenched from the melt with the learned potential PET-MAD, and partly relaxed in r²SCAN with the channel's inner planes held. The barriers use this stack's line-up, HSE06 edges for the channel, and dielectric-dependent PBE0 edges for the vibrating glass. The channel is two mirrored halves, whose backs are capped with hydrogen and face each other across a gap.", "check_against_measurements": {"summary": "Barriers for holes were compared with 18 photoemission values from three groups, mostly of simple oxides on GaN. A change of insulator within one group's values was 0.63 eV off, against 1.03 eV for predicting no change, but among the metal oxides alone it was hardly better than predicting no change. Barriers for electrons failed the same check (1.6 eV off, no better than no change), and oxynitrides, the interface's own dipole and the other properties are unchecked.", "properties": {"barrier for holes": {"bar": "missed, with an error in a change of 0.63 eV, where 0.5 was allowed and predicting no change gives 1.03", "least_change_taken_as_resolved": "0.65 eV"}}, "failed": {"barrier for electrons": "an error in a change of 1.63 eV, against a bar of 0.50 and 1.60 for predicting no change"}}, "caveats": ["The hybrid's gaps of these glasses can miss those of real films by about 2 eV either way. Silica's is 9.9 eV against a measured 8.9 (Afanas'ev and Stesmans, 2000), and MgO's barriers on GaN are 2.3 eV for holes and 0.1 for electrons, against a measured 1.2 and 2.8 (Supardan and colleagues, 2019)."], "caution": "Some of these results are doubtful; see the notes after them.", "quench_ps": 13.8, "barriers_ev": {"electrons": 0.53, "holes": 2.452}, "r2scan_gap_at_one_k_point_ev": 1.819, "largest_force_left_ev_angstrom": 0.114, "structure_from_learned_potential": {"lattice_angstrom": [[9.228, 5.328, 0.0], [-9.228, 5.328, 0.0], [0.0, 0.0, 46.532]], "sites_fractional": [["Si", 0.9982, 0.5005, 0.5886], ["Si", 0.1671, 0.8343, 0.5879], ["Si", 0.9993, 0.0015, 0.588], ["Si", 0.1669, 0.337, 0.5907], ["Si", 0.328, 0.6638, 0.5905], ["Si", 0.3351, 0.1686, 0.5895], ["Si", 0.5036, 0.5123, 0.5915], ["Si", 0.6695, 0.8367, 0.5881], ["Si", 0.4998, 0.9998, 0.5875], ["Si", 0.6693, 0.3323, 0.589], ["Si", 0.8354, 0.6667, 0.589], ["Si", 0.8327, 0.167, 0.5875], ["C", 0.1653, 0.6666, 0.5753], ["C", 0.3339, 0.0021, 0.5745], ["C", 0.1679, 0.1698, 0.5767], ["C", 0.3335, 0.5011, 0.5763], ["C", 0.4982, 0.8302, 0.5763], ["C", 0.5023, 0.3395, 0.5778], ["C", 0.6705, 0.6706, 0.5757], ["C", 0.8336, 0.0017, 0.574], ["C", 0.6664, 0.1656, 0.5745], ["C", 0.8332, 0.5003, 0.5751], ["C", 0.0004, 0.8347, 0.5755], ["C", 0.9999, 0.3342, 0.5756], ["Si", 0.1666, 0.6664, 0.5349], ["Si", 0.3333, 0.0005, 0.5345], ["Si", 0.1671, 0.1677, 0.5354], ["Si", 0.3334, 0.5, 0.5356], ["Si", 0.4992, 0.8321, 0.5351], ["Si", 0.5003, 0.3349, 0.5359], ["Si", 0.6671, 0.667, 0.535], ["Si", 0.8332, 0.0001, 0.5342], ["Si", 0.6666, 0.1665, 0.5344], ["Si", 0.8333, 0.5, 0.5348], ["Si", 0.9999, 0.8334, 0.5348], ["Si", 0.0003, 0.3336, 0.5349], ["C", 0.1667, 0.5, 0.5214], ["C", 0.3333, 0.8333, 0.5214], ["C", 0.1667, 1.0, 0.5214], ["C", 0.3333, 0.3333, 0.5214], ["C", 0.5, 0.6667, 0.5214], ["C", 0.5, 0.1667, 0.5214], ["C", 0.6667, 0.5, 0.5214], ["C", 0.8333, 0.8333, 0.5214], ["C", 0.6667, 1.0, 0.5214], ["C", 0.8333, 0.3333, 0.5214], ["C", 0.0, 0.6667, 0.5214], ["C", 0.0, 0.1667, 0.5214], ["Si", 0.1667, 0.5, 0.4807], ["Si", 0.3333, 0.8333, 0.4807], ["Si", 0.1667, 1.0, 0.4807], ["Si", 0.3333, 0.3333, 0.4807], ["Si", 0.5, 0.6667, 0.4807], ["Si", 0.5, 0.1667, 0.4807], ["Si", 0.6667, 0.5, 0.4807], ["Si", 0.8333, 0.8333, 0.4807], ["Si", 0.6667, 1.0, 0.4807], ["Si", 0.8333, 0.3333, 0.4807], ["Si", 0.0, 0.6667, 0.4807], ["Si", 0.0, 0.1667, 0.4807], ["C", 0.1667, 0.6667, 0.4672], ["C", 0.3333, 0.0, 0.4672], ["C", 0.1667, 0.1667, 0.4672], ["C", 0.3333, 0.5, 0.4672], ["C", 0.5, 0.8333, 0.4672], ["C", 0.5, 0.3333, 0.4672], ["C", 0.6667, 0.6667, 0.4672], ["C", 0.8333, 0.0, 0.4672], ["C", 0.6667, 0.1667, 0.4672], ["C", 0.8333, 0.5, 0.4672], ["C", 0.0, 0.8333, 0.4672], ["C", 0.0, 0.3333, 0.4672], ["Si", 0.1667, 0.6667, 0.4266], ["Si", 0.3333, 0.0, 0.4266], ["Si", 0.1667, 0.1667, 0.4266], ["Si", 0.3333, 0.5, 0.4266], ["Si", 0.5, 0.8333, 0.4266], ["Si", 0.5, 0.3333, 0.4266], ["Si", 0.6667, 0.6667, 0.4266], ["Si", 0.8333, 0.0, 0.4266], ["Si", 0.6667, 0.1667, 0.4266], ["Si", 0.8333, 0.5, 0.4266], ["Si", 0.0, 0.8333, 0.4266], ["Si", 0.0, 0.3333, 0.4266], ["C", 1.0, 0.5, 0.4132], ["C", 0.1667, 0.8333, 0.4132], ["C", 0.0, 0.0, 0.4132], ["C", 0.1667, 0.3333, 0.4132], ["C", 0.3333, 0.6667, 0.4132], ["C", 0.3333, 0.1667, 0.4132], ["C", 0.5, 0.5, 0.4132], ["C", 0.6667, 0.8333, 0.4132], ["C", 0.5, 1.0, 0.4132], ["C", 0.6667, 0.3333, 0.4132], ["C", 0.8333, 0.6667, 0.4132], ["C", 0.8333, 0.1667, 0.4132], ["Si", 1.0, 0.5, 0.3725], ["Si", 0.1667, 0.8333, 0.3725], ["Si", 0.0, 0.0, 0.3725], ["Si", 0.1667, 0.3333, 0.3725], ["Si", 0.3333, 0.6667, 0.3725], ["Si", 0.3333, 0.1667, 0.3725], ["Si", 0.5, 0.5, 0.3725], ["Si", 0.6667, 0.8333, 0.3725], ["Si", 0.5, 1.0, 0.3725], ["Si", 0.6667, 0.3333, 0.3725], ["Si", 0.8333, 0.6667, 0.3725], ["Si", 0.8333, 0.1667, 0.3725], ["C", 0.1667, 0.6667, 0.3589], ["C", 0.3333, 0.0, 0.3589], ["C", 0.1667, 0.1667, 0.3589], ["C", 0.3333, 0.5, 0.3589], ["C", 0.5, 0.8333, 0.3589], ["C", 0.5, 0.3333, 0.3589], ["C", 0.6667, 0.6667, 0.3589], ["C", 0.8333, 0.0, 0.3589], ["C", 0.6667, 0.1667, 0.3589], ["C", 0.8333, 0.5, 0.3589], ["C", 0.0, 0.8333, 0.3589], ["C", 0.0, 0.3333, 0.3589], ["H", 0.1667, 0.6667, 0.3359], ["H", 0.3333, 0.0, 0.3359], ["H", 0.1667, 0.1667, 0.3359], ["H", 0.3333, 0.5, 0.3359], ["H", 0.5, 0.8333, 0.3359], ["H", 0.5, 0.3333, 0.3359], ["H", 0.6667, 0.6667, 0.3359], ["H", 0.8333, 0.0, 0.3359], ["H", 0.6667, 0.1667, 0.3359], ["H", 0.8333, 0.5, 0.3359], ["H", 0.0, 0.8333, 0.3359], ["H", 0.0, 0.3333, 0.3359], ["Si", 0.9995, 0.5069, 1.0], ["Si", 0.1667, 0.8367, 0.0007], ["Si", 0.9989, 0.999, 0.0014], ["Si", 0.1587, 0.3339, 0.9991], ["Si", 0.3314, 0.6685, 0.9998], ["Si", 0.331, 0.1715, 0.9986], ["Si", 0.5015, 0.5052, 0.9996], ["Si", 0.6704, 0.8356, 0.0011], ["Si", 0.504, 0.0094, 0.9981], ["Si", 0.6705, 0.3351, 0.0005], ["Si", 0.8353, 0.6689, 0.0004], ["Si", 0.8285, 0.1593, 0.0012], ["C", 0.1676, 0.6699, 0.014], ["C", 0.3342, 0.0049, 0.0122], ["C", 0.1644, 0.1694, 0.013], ["C", 0.3304, 0.4994, 0.0124], ["C", 0.501, 0.8366, 0.0118], ["C", 0.5001, 0.3359, 0.0121], ["C", 0.6681, 0.6685, 0.0138], ["C", 0.8342, 0.9992, 0.0152], ["C", 0.6681, 0.1676, 0.0145], ["C", 0.8341, 0.5038, 0.0141], ["C", 0.0003, 0.835, 0.0144], ["C", 0.9944, 0.3346, 0.0125], ["Si", 0.1668, 0.6672, 0.0543], ["Si", 0.3339, 0.0013, 0.0535], ["Si", 0.1665, 0.1674, 0.0539], ["Si", 0.3326, 0.4996, 0.0536], ["Si", 0.5001, 0.8343, 0.0534], ["Si", 0.4998, 0.3336, 0.0535], ["Si", 0.667, 0.6668, 0.0543], ["Si", 0.8334, 0.9997, 0.055], ["Si", 0.6669, 0.1666, 0.0544], ["Si", 0.8337, 0.5007, 0.0543], ["Si", 0.9999, 0.8334, 0.0545], ["Si", 0.9988, 0.3337, 0.0538], ["C", 0.1667, 0.5, 0.0675], ["C", 0.3333, 0.8333, 0.0675], ["C", 0.1667, 1.0, 0.0675], ["C", 0.3333, 0.3333, 0.0675], ["C", 0.5, 0.6667, 0.0675], ["C", 0.5, 0.1667, 0.0675], ["C", 0.6667, 0.5, 0.0675], ["C", 0.8333, 0.8333, 0.0675], ["C", 0.6667, 1.0, 0.0675], ["C", 0.8333, 0.3333, 0.0675], ["C", 0.0, 0.6667, 0.0675], ["C", 0.0, 0.1667, 0.0675], ["Si", 0.1667, 0.5, 0.1082], ["Si", 0.3333, 0.8333, 0.1082], ["Si", 0.1667, 1.0, 0.1082], ["Si", 0.3333, 0.3333, 0.1082], ["Si", 0.5, 0.6667, 0.1082], ["Si", 0.5, 0.1667, 0.1082], ["Si", 0.6667, 0.5, 0.1082], ["Si", 0.8333, 0.8333, 0.1082], ["Si", 0.6667, 1.0, 0.1082], ["Si", 0.8333, 0.3333, 0.1082], ["Si", 0.0, 0.6667, 0.1082], ["Si", 0.0, 0.1667, 0.1082], ["C", 0.1667, 0.6667, 0.1218], ["C", 0.3333, 0.0, 0.1218], ["C", 0.1667, 0.1667, 0.1218], ["C", 0.3333, 0.5, 0.1218], ["C", 0.5, 0.8333, 0.1218], ["C", 0.5, 0.3333, 0.1218], ["C", 0.6667, 0.6667, 0.1218], ["C", 0.8333, 0.0, 0.1218], ["C", 0.6667, 0.1667, 0.1218], ["C", 0.8333, 0.5, 0.1218], ["C", 0.0, 0.8333, 0.1218], ["C", 0.0, 0.3333, 0.1218], ["Si", 0.1667, 0.6667, 0.1623], ["Si", 0.3333, 0.0, 0.1623], ["Si", 0.1667, 0.1667, 0.1623], ["Si", 0.3333, 0.5, 0.1623], ["Si", 0.5, 0.8333, 0.1623], ["Si", 0.5, 0.3333, 0.1623], ["Si", 0.6667, 0.6667, 0.1623], ["Si", 0.8333, 0.0, 0.1623], ["Si", 0.6667, 0.1667, 0.1623], ["Si", 0.8333, 0.5, 0.1623], ["Si", 0.0, 0.8333, 0.1623], ["Si", 0.0, 0.3333, 0.1623], ["C", 1.0, 0.5, 0.1757], ["C", 0.1667, 0.8333, 0.1757], ["C", 0.0, 0.0, 0.1757], ["C", 0.1667, 0.3333, 0.1757], ["C", 0.3333, 0.6667, 0.1757], ["C", 0.3333, 0.1667, 0.1757], ["C", 0.5, 0.5, 0.1757], ["C", 0.6667, 0.8333, 0.1757], ["C", 0.5, 1.0, 0.1757], ["C", 0.6667, 0.3333, 0.1757], ["C", 0.8333, 0.6667, 0.1757], ["C", 0.8333, 0.1667, 0.1757], ["Si", 1.0, 0.5, 0.2164], ["Si", 0.1667, 0.8333, 0.2164], ["Si", 0.0, 0.0, 0.2164], ["Si", 0.1667, 0.3333, 0.2164], ["Si", 0.3333, 0.6667, 0.2164], ["Si", 0.3333, 0.1667, 0.2164], ["Si", 0.5, 0.5, 0.2164], ["Si", 0.6667, 0.8333, 0.2164], ["Si", 0.5, 1.0, 0.2164], ["Si", 0.6667, 0.3333, 0.2164], ["Si", 0.8333, 0.6667, 0.2164], ["Si", 0.8333, 0.1667, 0.2164], ["C", 0.1667, 0.6667, 0.23], ["C", 0.3333, 0.0, 0.23], ["C", 0.1667, 0.1667, 0.23], ["C", 0.3333, 0.5, 0.23], ["C", 0.5, 0.8333, 0.23], ["C", 0.5, 0.3333, 0.23], ["C", 0.6667, 0.6667, 0.23], ["C", 0.8333, 0.0, 0.23], ["C", 0.6667, 0.1667, 0.23], ["C", 0.8333, 0.5, 0.23], ["C", 0.0, 0.8333, 0.23], ["C", 0.0, 0.3333, 0.23], ["H", 0.1667, 0.6667, 0.253], ["H", 0.3333, 0.0, 0.253], ["H", 0.1667, 0.1667, 0.253], ["H", 0.3333, 0.5, 0.253], ["H", 0.5, 0.8333, 0.253], ["H", 0.5, 0.3333, 0.253], ["H", 0.6667, 0.6667, 0.253], ["H", 0.8333, 0.0, 0.253], ["H", 0.6667, 0.1667, 0.253], ["H", 0.8333, 0.5, 0.253], ["H", 0.0, 0.8333, 0.253], ["H", 0.0, 0.3333, 0.253], ["O", 0.1763, 0.8418, 0.623], ["O", 0.6524, 0.9096, 0.8703], ["Ti", 0.3348, 0.9923, 0.6395], ["O", 0.4034, 0.9348, 0.8798], ["Ti", 0.6304, 0.3069, 0.8761], ["O", 0.1208, 0.0179, 0.6831], ["O", 0.6909, 0.1595, 0.7681], ["Si", 0.3301, 0.316, 0.8698], ["O", 0.6887, 0.3179, 0.6229], ["O", 0.3633, 0.0533, 0.7789], ["Ti", 0.2177, 0.8856, 0.8895], ["O", 0.3702, 0.9834, 0.6771], ["O", 0.4634, 0.2891, 0.8633], ["O", 0.2291, 0.1166, 0.7374], ["Ti", 0.4116, 0.5537, 0.821], ["O", 0.77, 0.4761, 0.669], ["O", 0.3905, 0.2702, 0.6925], ["O", 0.8485, 0.0104, 0.6704], ["O", 0.1985, 0.7334, 0.9148], ["Si", 0.8005, 0.6327, 0.8899], ["Si", 0.5253, 0.4741, 0.7635], ["O", 0.7779, 0.4967, 0.8711], ["O", 0.9461, 0.023, 0.8749], ["O", 0.6384, 0.0395, 0.9146], ["Ti", 0.5279, 0.1684, 0.7592], ["O", 0.1235, 0.9215, 0.8592], ["Si", 0.0297, 0.315, 0.9347], ["O", 0.1566, 0.4499, 0.9168], ["O", 0.4893, 0.9963, 0.6225], ["Ti", 0.5563, 0.6862, 0.6583], ["O", 0.1474, 0.8315, 0.9656], ["O", 0.3042, 0.6466, 0.6255], ["O", 0.6823, 0.0067, 0.7241], ["O", 0.1896, 0.5309, 0.7437], ["Ti", 0.0984, 0.1985, 0.7369], ["O", 0.5397, 0.8357, 0.675], ["O", 0.3197, 0.6635, 0.9648], ["Ti", 0.6136, 0.6724, 0.9371], ["O", 0.5773, 0.7315, 0.8142], ["O", 0.69, 0.8612, 0.6239], ["Ti", 0.1886, 0.9272, 0.7614], ["O", 0.3715, 0.474, 0.8575], ["O", 0.7007, 0.845, 0.9655], ["O", 0.4664, 0.7788, 0.7651], ["Ti", 0.1993, 0.1552, 0.9319], ["O", 0.9966, 0.7325, 0.6732], ["Si", 0.7892, 0.1145, 0.7489], ["O", 0.5159, 0.5364, 0.9648], ["O", 0.3349, 0.1519, 0.6246], ["Ti", 0.7931, 0.328, 0.6556], ["O", 0.831, 0.1496, 0.6233], ["Ti", 0.2669, 0.6591, 0.7718], ["O", 0.9865, 0.5664, 0.7171], ["Si", 0.9779, 0.0279, 0.7874], ["O", 0.4441, 0.5383, 0.6818], ["O", 0.0231, 0.9144, 0.7751], ["O", 0.9859, 0.9938, 0.9656], ["Ti", 0.6758, 0.1944, 0.9395], ["O", 0.9539, 0.0327, 0.7244], ["O", 0.8157, 0.1163, 0.9659], ["Si", 0.7863, 0.8951, 0.8826], ["O", 0.8962, 0.7691, 0.7184], ["O", 0.1907, 0.3377, 0.7067], ["O", 0.8125, 0.9964, 0.7743], ["Ti", 0.0086, 0.6845, 0.9447], ["O", 0.2084, 0.0103, 0.9143], ["O", 0.5195, 0.5601, 0.6254], ["O", 0.673, 0.5778, 0.9143], ["O", 0.6892, 0.333, 0.9665], ["Ti", 0.5615, 0.9996, 0.6944], ["O", 0.436, 0.4467, 0.7938], ["Si", 0.3674, 0.4019, 0.7034], ["O", 0.4739, 0.6799, 0.9166], ["O", 0.8441, 0.661, 0.6237], ["O", 0.2078, 0.5801, 0.6826], ["O", 0.0877, 0.19, 0.7767], ["O", 0.2699, 0.5795, 0.807], ["O", 0.1929, 0.1961, 0.8517], ["O", 0.0106, 0.5369, 0.9649], ["Si", 0.0149, 0.7252, 0.7089], ["O", 0.9964, 0.4953, 0.6241], ["Si", 0.8354, 0.6409, 0.6582], ["O", 0.1769, 0.7625, 0.7754], ["Si", 0.5826, 0.0073, 0.882], ["O", 0.3109, 0.1824, 0.9636], ["O", 0.1621, 0.3524, 0.6258], ["Ti", 0.2901, 0.6343, 0.9267], ["O", 0.6497, 0.1559, 0.863], ["O", 0.6471, 0.6477, 0.7637], ["O", 0.6004, 0.2661, 0.9129], ["O", 0.9399, 0.2526, 0.7379], ["Si", 0.0618, 0.0312, 0.8512], ["Si", 0.8385, 0.0095, 0.6367], ["O", 0.9554, 0.7132, 0.9068], ["O", 0.5251, 0.0415, 0.9642], ["Ti", 0.6298, 0.7951, 0.7782], ["Ti", 0.0807, 0.466, 0.7095], ["O", 0.292, 0.2905, 0.9047], ["O", 0.8802, 0.3118, 0.9298], ["O", 0.776, 0.747, 0.8709], ["O", 0.971, 0.0044, 0.8216], ["O", 0.7447, 0.721, 0.6692], ["O", 0.8512, 0.6745, 0.9649], ["O", 0.5827, 0.3606, 0.7614], ["O", 0.9713, 0.3666, 0.672], ["O", 0.7863, 0.886, 0.9188], ["Ti", 0.9306, 0.922, 0.6931], ["Ti", 0.2934, 0.0787, 0.7028], ["O", 0.1307, 0.3273, 0.9641], ["O", 0.4234, 0.4502, 0.736], ["O", 0.4743, 0.0852, 0.7238], ["O", 0.1714, 0.8548, 0.7218], ["Ti", 0.1433, 0.4929, 0.6467], ["Si", 0.8538, 0.0005, 0.9473], ["O", 0.6729, 0.1631, 0.6753], ["O", 0.9759, 0.0018, 0.6229], ["O", 0.9977, 0.1466, 0.9266]]}, "structure_after_r2scan": {"lattice_angstrom": [[9.228, 5.328, 0.0], [-9.228, 5.328, 0.0], [0.0, 0.0, 46.532]], "sites_fractional": [["Si", 0.998, 0.4974, 0.5885], ["Si", 0.1677, 0.8328, 0.5879], ["Si", 0.0001, 0.9996, 0.5878], ["Si", 0.1679, 0.3346, 0.5899], ["Si", 0.3282, 0.6621, 0.5899], ["Si", 0.3353, 0.1664, 0.5896], ["Si", 0.504, 0.5099, 0.5914], ["Si", 0.6701, 0.8346, 0.5883], ["Si", 0.5001, 0.9981, 0.5874], ["Si", 0.6698, 0.3297, 0.589], ["Si", 0.8365, 0.6641, 0.5888], ["Si", 0.8334, 0.1645, 0.5876], ["C", 0.1648, 0.6647, 0.5753], ["C", 0.3344, 0.0005, 0.5744], ["C", 0.1685, 0.1676, 0.5765], ["C", 0.3345, 0.4997, 0.5761], ["C", 0.4991, 0.829, 0.5764], ["C", 0.5027, 0.3375, 0.578], ["C", 0.6712, 0.6686, 0.5759], ["C", 0.8339, 0.9998, 0.5741], ["C", 0.6671, 0.1636, 0.5746], ["C", 0.8333, 0.4979, 0.5751], ["C", 0.0007, 0.8329, 0.5755], ["C", 0.0002, 0.3319, 0.5755], ["Si", 0.1662, 0.666, 0.5349], ["Si", 0.3334, 0.0002, 0.5345], ["Si", 0.1673, 0.1672, 0.5353], ["Si", 0.3337, 0.4998, 0.5354], ["Si", 0.4994, 0.8318, 0.5352], ["Si", 0.5004, 0.3345, 0.5359], ["Si", 0.6673, 0.6667, 0.5351], ["Si", 0.8331, 0.9998, 0.5342], ["Si", 0.6667, 0.1661, 0.5345], ["Si", 0.8333, 0.4995, 0.5348], ["Si", 1.0, 0.8331, 0.5348], ["Si", 0.0001, 0.333, 0.5349], ["C", 0.1667, 0.5, 0.5214], ["C", 0.3333, 0.8333, 0.5214], ["C", 0.1667, 1.0, 0.5214], ["C", 0.3333, 0.3333, 0.5214], ["C", 0.5, 0.6667, 0.5214], ["C", 0.5, 0.1667, 0.5214], ["C", 0.6667, 0.5, 0.5214], ["C", 0.8333, 0.8333, 0.5214], ["C", 0.6667, 1.0, 0.5214], ["C", 0.8333, 0.3333, 0.5214], ["C", 0.0, 0.6667, 0.5214], ["C", 0.0, 0.1667, 0.5214], ["Si", 0.1667, 0.5, 0.4807], ["Si", 0.3333, 0.8333, 0.4807], ["Si", 0.1667, 1.0, 0.4807], ["Si", 0.3333, 0.3333, 0.4807], ["Si", 0.5, 0.6667, 0.4807], ["Si", 0.5, 0.1667, 0.4807], ["Si", 0.6667, 0.5, 0.4807], ["Si", 0.8333, 0.8333, 0.4807], ["Si", 0.6667, 1.0, 0.4807], ["Si", 0.8333, 0.3333, 0.4807], ["Si", 0.0, 0.6667, 0.4807], ["Si", 0.0, 0.1667, 0.4807], ["C", 0.1667, 0.6667, 0.4672], ["C", 0.3333, 0.0, 0.4672], ["C", 0.1667, 0.1667, 0.4672], ["C", 0.3333, 0.5, 0.4672], ["C", 0.5, 0.8333, 0.4672], ["C", 0.5, 0.3333, 0.4672], ["C", 0.6667, 0.6667, 0.4672], ["C", 0.8333, 0.0, 0.4672], ["C", 0.6667, 0.1667, 0.4672], ["C", 0.8333, 0.5, 0.4672], ["C", 0.0, 0.8333, 0.4672], ["C", 0.0, 0.3333, 0.4672], ["Si", 0.1667, 0.6667, 0.4266], ["Si", 0.3333, 0.0, 0.4266], ["Si", 0.1667, 0.1667, 0.4266], ["Si", 0.3333, 0.5, 0.4266], ["Si", 0.5, 0.8333, 0.4266], ["Si", 0.5, 0.3333, 0.4266], ["Si", 0.6667, 0.6667, 0.4266], ["Si", 0.8333, 0.0, 0.4266], ["Si", 0.6667, 0.1667, 0.4266], ["Si", 0.8333, 0.5, 0.4266], ["Si", 0.0, 0.8333, 0.4266], ["Si", 0.0, 0.3333, 0.4266], ["C", 1.0, 0.5, 0.4132], ["C", 0.1667, 0.8333, 0.4132], ["C", 0.0, 0.0, 0.4132], ["C", 0.1667, 0.3333, 0.4132], ["C", 0.3333, 0.6667, 0.4132], ["C", 0.3333, 0.1667, 0.4132], ["C", 0.5, 0.5, 0.4132], ["C", 0.6667, 0.8333, 0.4132], ["C", 0.5, 1.0, 0.4132], ["C", 0.6667, 0.3333, 0.4132], ["C", 0.8333, 0.6667, 0.4132], ["C", 0.8333, 0.1667, 0.4132], ["Si", 1.0, 0.5, 0.3725], ["Si", 0.1667, 0.8333, 0.3725], ["Si", 0.0, 0.0, 0.3725], ["Si", 0.1667, 0.3333, 0.3725], ["Si", 0.3333, 0.6667, 0.3725], ["Si", 0.3333, 0.1667, 0.3725], ["Si", 0.5, 0.5, 0.3725], ["Si", 0.6667, 0.8333, 0.3725], ["Si", 0.5, 1.0, 0.3725], ["Si", 0.6667, 0.3333, 0.3725], ["Si", 0.8333, 0.6667, 0.3725], ["Si", 0.8333, 0.1667, 0.3725], ["C", 0.1667, 0.6667, 0.3589], ["C", 0.3333, 0.0, 0.3589], ["C", 0.1667, 0.1667, 0.3589], ["C", 0.3333, 0.5, 0.3589], ["C", 0.5, 0.8333, 0.3589], ["C", 0.5, 0.3333, 0.3589], ["C", 0.6667, 0.6667, 0.3589], ["C", 0.8333, 0.0, 0.3589], ["C", 0.6667, 0.1667, 0.3589], ["C", 0.8333, 0.5, 0.3589], ["C", 0.0, 0.8333, 0.3589], ["C", 0.0, 0.3333, 0.3589], ["H", 0.1667, 0.6667, 0.3359], ["H", 0.3333, 0.0, 0.3359], ["H", 0.1667, 0.1667, 0.3359], ["H", 0.3333, 0.5, 0.3359], ["H", 0.5, 0.8333, 0.3359], ["H", 0.5, 0.3333, 0.3359], ["H", 0.6667, 0.6667, 0.3359], ["H", 0.8333, 0.0, 0.3359], ["H", 0.6667, 0.1667, 0.3359], ["H", 0.8333, 0.5, 0.3359], ["H", 0.0, 0.8333, 0.3359], ["H", 0.0, 0.3333, 0.3359], ["Si", 0.9982, 0.5045, 0.0002], ["Si", 0.1652, 0.8343, 0.0008], ["Si", 0.9979, 0.9973, 0.0013], ["Si", 0.1575, 0.3313, 0.9991], ["Si", 0.3299, 0.6662, 0.9999], ["Si", 0.3296, 0.1693, 0.9987], ["Si", 0.5001, 0.5034, 0.9997], ["Si", 0.6689, 0.8339, 0.0011], ["Si", 0.5026, 0.0072, 0.9983], ["Si", 0.6696, 0.3333, 0.0003], ["Si", 0.834, 0.6669, 0.0006], ["Si", 0.8277, 0.1578, 0.0012], ["C", 0.1666, 0.6682, 0.0141], ["C", 0.3328, 0.0029, 0.0121], ["C", 0.1633, 0.1676, 0.013], ["C", 0.329, 0.4975, 0.0124], ["C", 0.4997, 0.8348, 0.0118], ["C", 0.4993, 0.3343, 0.012], ["C", 0.6669, 0.667, 0.0138], ["C", 0.8334, 0.9976, 0.0151], ["C", 0.6671, 0.166, 0.0144], ["C", 0.8326, 0.5016, 0.0142], ["C", 0.9993, 0.8336, 0.0143], ["C", 0.9938, 0.3327, 0.0126], ["Si", 0.1666, 0.6669, 0.0542], ["Si", 0.3335, 0.0007, 0.0534], ["Si", 0.1662, 0.1669, 0.0539], ["Si", 0.3322, 0.499, 0.0536], ["Si", 0.4999, 0.8338, 0.0534], ["Si", 0.4996, 0.3333, 0.0534], ["Si", 0.6669, 0.6665, 0.0542], ["Si", 0.8333, 0.9994, 0.0549], ["Si", 0.6668, 0.1664, 0.0543], ["Si", 0.8333, 0.5002, 0.0543], ["Si", 0.9997, 0.8332, 0.0545], ["Si", 0.9985, 0.3333, 0.0538], ["C", 0.1667, 0.5, 0.0675], ["C", 0.3333, 0.8333, 0.0675], ["C", 0.1667, 1.0, 0.0675], ["C", 0.3333, 0.3333, 0.0675], ["C", 0.5, 0.6667, 0.0675], ["C", 0.5, 0.1667, 0.0675], ["C", 0.6667, 0.5, 0.0675], ["C", 0.8333, 0.8333, 0.0675], ["C", 0.6667, 1.0, 0.0675], ["C", 0.8333, 0.3333, 0.0675], ["C", 0.0, 0.6667, 0.0675], ["C", 0.0, 0.1667, 0.0675], ["Si", 0.1667, 0.5, 0.1082], ["Si", 0.3333, 0.8333, 0.1082], ["Si", 0.1667, 1.0, 0.1082], ["Si", 0.3333, 0.3333, 0.1082], ["Si", 0.5, 0.6667, 0.1082], ["Si", 0.5, 0.1667, 0.1082], ["Si", 0.6667, 0.5, 0.1082], ["Si", 0.8333, 0.8333, 0.1082], ["Si", 0.6667, 1.0, 0.1082], ["Si", 0.8333, 0.3333, 0.1082], ["Si", 0.0, 0.6667, 0.1082], ["Si", 0.0, 0.1667, 0.1082], ["C", 0.1667, 0.6667, 0.1218], ["C", 0.3333, 0.0, 0.1218], ["C", 0.1667, 0.1667, 0.1218], ["C", 0.3333, 0.5, 0.1218], ["C", 0.5, 0.8333, 0.1218], ["C", 0.5, 0.3333, 0.1218], ["C", 0.6667, 0.6667, 0.1218], ["C", 0.8333, 0.0, 0.1218], ["C", 0.6667, 0.1667, 0.1218], ["C", 0.8333, 0.5, 0.1218], ["C", 0.0, 0.8333, 0.1218], ["C", 0.0, 0.3333, 0.1218], ["Si", 0.1667, 0.6667, 0.1623], ["Si", 0.3333, 0.0, 0.1623], ["Si", 0.1667, 0.1667, 0.1623], ["Si", 0.3333, 0.5, 0.1623], ["Si", 0.5, 0.8333, 0.1623], ["Si", 0.5, 0.3333, 0.1623], ["Si", 0.6667, 0.6667, 0.1623], ["Si", 0.8333, 0.0, 0.1623], ["Si", 0.6667, 0.1667, 0.1623], ["Si", 0.8333, 0.5, 0.1623], ["Si", 0.0, 0.8333, 0.1623], ["Si", 0.0, 0.3333, 0.1623], ["C", 1.0, 0.5, 0.1757], ["C", 0.1667, 0.8333, 0.1757], ["C", 0.0, 0.0, 0.1757], ["C", 0.1667, 0.3333, 0.1757], ["C", 0.3333, 0.6667, 0.1757], ["C", 0.3333, 0.1667, 0.1757], ["C", 0.5, 0.5, 0.1757], ["C", 0.6667, 0.8333, 0.1757], ["C", 0.5, 1.0, 0.1757], ["C", 0.6667, 0.3333, 0.1757], ["C", 0.8333, 0.6667, 0.1757], ["C", 0.8333, 0.1667, 0.1757], ["Si", 1.0, 0.5, 0.2164], ["Si", 0.1667, 0.8333, 0.2164], ["Si", 0.0, 0.0, 0.2164], ["Si", 0.1667, 0.3333, 0.2164], ["Si", 0.3333, 0.6667, 0.2164], ["Si", 0.3333, 0.1667, 0.2164], ["Si", 0.5, 0.5, 0.2164], ["Si", 0.6667, 0.8333, 0.2164], ["Si", 0.5, 1.0, 0.2164], ["Si", 0.6667, 0.3333, 0.2164], ["Si", 0.8333, 0.6667, 0.2164], ["Si", 0.8333, 0.1667, 0.2164], ["C", 0.1667, 0.6667, 0.23], ["C", 0.3333, 0.0, 0.23], ["C", 0.1667, 0.1667, 0.23], ["C", 0.3333, 0.5, 0.23], ["C", 0.5, 0.8333, 0.23], ["C", 0.5, 0.3333, 0.23], ["C", 0.6667, 0.6667, 0.23], ["C", 0.8333, 0.0, 0.23], ["C", 0.6667, 0.1667, 0.23], ["C", 0.8333, 0.5, 0.23], ["C", 0.0, 0.8333, 0.23], ["C", 0.0, 0.3333, 0.23], ["H", 0.1667, 0.6667, 0.253], ["H", 0.3333, 0.0, 0.253], ["H", 0.1667, 0.1667, 0.253], ["H", 0.3333, 0.5, 0.253], ["H", 0.5, 0.8333, 0.253], ["H", 0.5, 0.3333, 0.253], ["H", 0.6667, 0.6667, 0.253], ["H", 0.8333, 0.0, 0.253], ["H", 0.6667, 0.1667, 0.253], ["H", 0.8333, 0.5, 0.253], ["H", 0.0, 0.8333, 0.253], ["H", 0.0, 0.3333, 0.253], ["O", 0.1789, 0.8402, 0.6229], ["O", 0.6459, 0.8956, 0.8711], ["Ti", 0.3361, 0.9901, 0.6397], ["O", 0.4026, 0.9254, 0.8821], ["Ti", 0.6244, 0.2929, 0.8765], ["O", 0.1298, 0.005, 0.6826], ["O", 0.6912, 0.1283, 0.7692], ["Si", 0.3225, 0.2985, 0.8702], ["O", 0.6893, 0.3121, 0.623], ["O", 0.3686, 0.0282, 0.7793], ["Ti", 0.2156, 0.8765, 0.8908], ["O", 0.3795, 0.9754, 0.6769], ["O", 0.4544, 0.2693, 0.8637], ["O", 0.2365, 0.1006, 0.738], ["Ti", 0.4109, 0.5326, 0.821], ["O", 0.7787, 0.4669, 0.6689], ["O", 0.4003, 0.2565, 0.6926], ["O", 0.8552, 0.0022, 0.6706], ["O", 0.1918, 0.7231, 0.9155], ["Si", 0.7944, 0.6201, 0.8905], ["Si", 0.5278, 0.4491, 0.7646], ["O", 0.7713, 0.4832, 0.872], ["O", 0.9394, 0.0115, 0.8742], ["O", 0.6437, 0.0317, 0.9156], ["Ti", 0.5331, 0.1453, 0.76], ["O", 0.1202, 0.9081, 0.8604], ["Si", 0.0259, 0.3084, 0.9345], ["O", 0.1549, 0.4425, 0.9169], ["O", 0.4896, 0.9944, 0.6225], ["Ti", 0.5653, 0.6746, 0.659], ["O", 0.146, 0.8263, 0.9657], ["O", 0.3007, 0.6426, 0.6248], ["O", 0.6884, 0.9887, 0.7233], ["O", 0.1889, 0.4984, 0.7439], ["Ti", 0.1072, 0.1918, 0.7382], ["O", 0.5447, 0.8242, 0.6746], ["O", 0.3168, 0.6588, 0.9649], ["Ti", 0.6103, 0.6679, 0.9373], ["O", 0.5775, 0.7091, 0.8142], ["O", 0.6937, 0.8575, 0.6242], ["Ti", 0.1961, 0.907, 0.7609], ["O", 0.3679, 0.4581, 0.8579], ["O", 0.6992, 0.843, 0.9654], ["O", 0.4691, 0.7492, 0.7632], ["Ti", 0.1909, 0.1432, 0.933], ["O", 0.008, 0.7181, 0.6718], ["Si", 0.7913, 0.0882, 0.7492], ["O", 0.5127, 0.5335, 0.965], ["O", 0.3353, 0.149, 0.6247], ["Ti", 0.7992, 0.319, 0.6543], ["O", 0.8335, 0.1466, 0.6238], ["Ti", 0.2695, 0.6314, 0.7709], ["O", 0.001, 0.5577, 0.7164], ["Si", 0.9822, 0.0042, 0.7872], ["O", 0.4596, 0.5289, 0.6839], ["O", 0.0296, 0.8925, 0.7749], ["O", 0.9846, 0.9923, 0.9653], ["Ti", 0.6738, 0.188, 0.9401], ["O", 0.9676, 0.0224, 0.7251], ["O", 0.8132, 0.1135, 0.9659], ["Si", 0.7817, 0.8826, 0.8827], ["O", 0.9078, 0.759, 0.7168], ["O", 0.1986, 0.3219, 0.7061], ["O", 0.8159, 0.9698, 0.7735], ["Ti", 0.0056, 0.6789, 0.9451], ["O", 0.1977, 0.9957, 0.9159], ["O", 0.5186, 0.5555, 0.6257], ["O", 0.6674, 0.5697, 0.9148], ["O", 0.6888, 0.3296, 0.9663], ["Ti", 0.5684, 0.9886, 0.6935], ["O", 0.439, 0.4233, 0.7949], ["Si", 0.3763, 0.3869, 0.7039], ["O", 0.4709, 0.6752, 0.9166], ["O", 0.848, 0.6544, 0.6235], ["O", 0.2214, 0.5694, 0.682], ["O", 0.0931, 0.1684, 0.7779], ["O", 0.268, 0.553, 0.8063], ["O", 0.186, 0.1813, 0.8514], ["O", 0.0072, 0.5307, 0.965], ["Si", 0.0264, 0.7145, 0.7074], ["O", 0.9939, 0.4846, 0.6242], ["Si", 0.8446, 0.6319, 0.6578], ["O", 0.1831, 0.7387, 0.7734], ["Si", 0.582, 0.9975, 0.8834], ["O", 0.3088, 0.1772, 0.9636], ["O", 0.1649, 0.3484, 0.6252], ["Ti", 0.287, 0.627, 0.9271], ["O", 0.6474, 0.1436, 0.8637], ["O", 0.6505, 0.6223, 0.7645], ["O", 0.5901, 0.2499, 0.9131], ["O", 0.9421, 0.2295, 0.7395], ["Si", 0.0569, 0.0152, 0.8515], ["Si", 0.8417, 0.0052, 0.6369], ["O", 0.9498, 0.7003, 0.9072], ["O", 0.5228, 0.0376, 0.9643], ["Ti", 0.631, 0.7695, 0.7781], ["Ti", 0.0903, 0.4538, 0.7073], ["O", 0.2824, 0.2748, 0.9048], ["O", 0.8772, 0.3073, 0.9294], ["O", 0.7724, 0.735, 0.8711], ["O", 0.9691, 0.9781, 0.8213], ["O", 0.7537, 0.7115, 0.669], ["O", 0.8494, 0.6713, 0.9651], ["O", 0.5877, 0.3378, 0.7626], ["O", 0.9794, 0.3592, 0.6722], ["O", 0.7849, 0.8761, 0.9189], ["Ti", 0.9418, 0.9173, 0.6931], ["Ti", 0.3018, 0.0656, 0.7035], ["O", 0.126, 0.3181, 0.9639], ["O", 0.4229, 0.4238, 0.7375], ["O", 0.4816, 0.0692, 0.7242], ["O", 0.1826, 0.8429, 0.7208], ["Ti", 0.1487, 0.4882, 0.6455], ["Si", 0.8489, 0.9955, 0.947], ["O", 0.6814, 0.1539, 0.6747], ["O", 0.9793, 0.0005, 0.6227], ["O", 0.9901, 0.1392, 0.9261]]}, "definitions": "The barrier for holes is the channel's valence edge less the insulator's, and that for electrons is the insulator's conduction edge less the channel's. By our own rule, the glass's valence edge passes over one filled level for every 20 anions, which in oxides usually puts it 0.2 to 0.7 eV under the highest, and with nitrogen can put it further. Its conduction edge passes over up to as many empty levels that are spread over fewer than ten atoms.", "notes_on_the_results": {"known_limit": "Against 12 measured cases on GaN and SiC, ten of this method's conduction edges were within about 0.8 eV, as often high as low. MgO's was about 3 eV too low, and that of an oxide of Al and Ti 1.5 eV too high. So a change in the barrier for electrons between insulators was no better than predicting none. "}, "run_times": ["r²SCAN and HSE06 on the channel's crystal (8 atoms): 8 s on 16 vCPUs (Intel Xeon).", "melt, quench and vibrations of the glass with PET-MAD, 6 runs (105 atoms): 3,016 to 3,149 s each on 4 vCPUs (AMD EPYC).", "r²SCAN relaxation of the glass in the DFT code, 6 runs (105 atoms): 225 to 812 s each on 16 vCPUs (AMD EPYC, Intel Xeon).", "levels of the glass in the DFT code, once with HSE06 and twice with dielectric-dependent PBE0, 6 runs (105 atoms): 251 to 456 s each on 16 vCPUs (AMD EPYC, Intel Xeon).", "melt and quench of the insulator on the channel with PET-MAD, 10 runs (285 atoms): 754 to 2,300 s each on 16 vCPUs (AMD EPYC, Intel Xeon).", "r²SCAN relaxation of the stack in the DFT code, 10 runs (381 atoms): 159 to 376 s each on 16 vCPUs (AMD EPYC, Intel Xeon)."]}